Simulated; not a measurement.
{"formula": "Mg6AuBi2", "space_group": "P-62m", "property": "plasma frequency and Fermi velocity", "method": {"name": "r²SCAN", "program": "The DFT code and BoltzTraP2 26.3.1", "known_error": "In our tests on 28 metals, its plasma frequencies missed the measured ones by 13% in the median and were mostly too high, most of all in the magnets Fe and FeSn, at 1.7 and 2.6 times the measured."}, "notes": ["BoltzTraP2 interpolated the bands from 228 irreducible k-points. The sums over the Fermi surface are at 300 K, without spin–orbit coupling. The plasma frequency is Drude's, unscreened. All electrons are taken to have one mean free path λ, which isn't calculated. Correlations that make electrons heavier are left out."], "values": {"plasma_frequency_eV": 3.17, "rms_fermi_velocity_1e5_m_per_s": 7.09, "resistivity_times_mean_free_path_1e-16_ohm_m2": 39.3, "lowest_plasma_frequency_eV": 2.11, "highest_plasma_frequency_eV": 4.61, "resistivity_times_mean_free_path_along_best_axis_1e-16_ohm_m2": 21.6, "resistivity_times_mean_free_path_along_worst_axis_1e-16_ohm_m2": 66.5}, "structure": {"cell": {"a": 7.615, "c": 4.187}, "sites": [["Mg", "3f", 0.3662, 0, 0], ["Mg", "3g", 0.7643, 0, 0.5], ["Au", "1a", 0, 0, 0], ["Bi", "2d", "1/3", "2/3", 0.5]], "relaxed_in": "r²SCAN", "starting_structure": "a calculated one from the Alexandria database"}, "ground_state": {"method": "r²SCAN", "program": "dft", "energy_above_hull_meV_per_atom": 15, "magnetic_order": "none"}, "notes_on_the_results": {"notes": ["The plasma frequency is 2.11 eV in the ab plane and 4.61 along c, with a root mean square of 3.17. On their own k-mesh, these sums have 0.18 states per eV and atom at the Fermi level.", "The resistivity times λ is 66.5 × 10⁻¹⁶ Ω m² in the ab plane and 21.6 along c, with a harmonic mean of 39.3."]}, "run_times": {"this_property": ["r²SCAN single point with band energies (9 atoms, 250 k-points, bands at 42 k-points): 23 s on 4 vCPUs (AMD EPYC).", "r²SCAN single point with band energies, 4 runs (9 atoms, 250 k-points): from 10 s (bands at 108 k-points) to 20 s (bands at 320 k-points) on 16 vCPUs (AMD EPYC), summing to 60 s.", "BoltzTraP2, band interpolation and Boltzmann transport, 3 runs (9 atoms, 6 bands): from 6 s (42 irreducible k-points) to 10 s (228 irreducible k-points) on 4 vCPUs (AMD EPYC), summing to 24 s.", "Together these used 19 vCPU-minutes."]}}